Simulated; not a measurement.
{"material": "amorphous B₇₈Si₁₃H₉ at 1.985 g/cm³", "nominal_atomic_percent": {"B": 78.0, "H": 9.0, "Si": 13.0}, "how_its_cells_were_made": "Learned potentials (NEPs) cooled 6 melts of about 107 atoms (starting temperature 2000 to 2300 K) at 4.5 to 20 K/ps, at the stated density. Of several coolings of each, the amorphous one of lowest energy was annealed by the learned potential PET-MAD. The amorphous ones were 6 from NEP89. VASP, in r²SCAN+rVV10 without spin, then relaxed each glass's atoms at 0 K. Springs hindered gas molecules from forming while it was hot. The density is an input. So fast a quench leaves far more dangling bonds than a real film has, and the composition may really crystallise or unmix.", "cell": "Number 2 of 6. One cell's values scatter about the glass's.", "atoms_in_the_cell": {"B": 83, "H": 9, "Si": 14}, "structure": {"method": "A learned potential's quench, last relaxed in r²SCAN+rVV10 by our DFT code.", "cubic_cell_side_angstrom": 10.282, "positions_angstrom": {"B": [[3.54, 5.75, 1.17], [1.06, 0.25, 9.54], [9.95, 9.9, 8.65], [4.64, 6.2, 10.1], [0.76, 4.72, 1.95], [1.6, 0.4, 6.66], [0.24, 5.55, 6.68], [4.45, 7.26, 1.27], [9.17, 6.3, 5.88], [1.26, 5.98, 3.06], [10.06, 3.99, 7.26], [1.41, 7.64, 2.19], [9.96, 1.33, 4.37], [2.53, 9.39, 9.18], [8.31, 5.88, 8.36], [3.52, 8.08, 8.24], [1.82, 5.96, 1.34], [5.05, 7.81, 7.4], [4.74, 7.36, 5.55], [2.19, 8.94, 3.6], [0.64, 1.01, 7.97], [2.94, 5.03, 5.38], [9.96, 5.21, 3.06], [10.22, 10.01, 6.87], [7.08, 2.47, 4.24], [9.67, 9.96, 3.7], [8.32, 1.8, 5.47], [5.95, 5.31, 2.88], [0.49, 8.64, 3.51], [10.1, 2.49, 8.05], [3.55, 5.59, 6.99], [9.95, 5.45, 8.43], [4.67, 5.48, 5.57], [9.38, 4.48, 5.77], [3.15, 7.95, 4.82], [2.95, 8.31, 2.02], [8.69, 2.93, 6.78], [7.76, 5.26, 5.91], [2.74, 9.53, 7.27], [8.26, 9.57, 4.46], [6.15, 5.36, 0.05], [1.44, 8.13, 5.02], [2.71, 0.42, 3.34], [9.56, 6.88, 7.53], [5.27, 6.03, 7.16], [4.61, 4.55, 0.45], [8.94, 4.62, 9.79], [9.47, 2.77, 9.68], [7.7, 1.78, 2.6], [2.03, 6.41, 4.69], [4.44, 4.55, 2.21], [6.08, 7.05, 0.59], [3.76, 9.2, 3.26], [6.98, 5.86, 1.57], [7.19, 4.82, 9.13], [4.38, 6.19, 2.76], [0.28, 3.96, 9.01], [0.79, 8.75, 9.37], [3.86, 8.59, 6.44], [8.34, 2.21, 8.36], [7.88, 10.25, 2.85], [4.25, 6.54, 8.48], [7.48, 10.19, 5.82], [6.38, 1.11, 5.15], [5.88, 7.01, 2.38], [7.89, 6.83, 6.95], [6.32, 1.03, 3.35], [6.86, 5.38, 7.47], [0.07, 8.38, 7.76], [1.78, 8.15, 8.01], [7.79, 3.28, 9.61], [6.69, 9.89, 4.29], [9.43, 4.04, 4.12], [2.36, 0.69, 8.28], [8.81, 2.53, 3.78], [3.76, 6.35, 4.33], [2.51, 6.57, 8.03], [6.04, 4.32, 1.47], [9.24, 0.14, 5.54], [7.12, 3.46, 7.92], [1.22, 8.91, 6.5], [9.33, 1.15, 2.66], [1.9, 5.81, 6.5]], "H": [[7.69, 9.51, 1.93], [5.39, 1.33, 5.78], [0.98, 3.56, 1.67], [2.1, 0.65, 2.32], [3.14, 1.58, 8.45], [2.72, 3.94, 4.92], [3.86, 3.71, 2.83], [6.06, 2.97, 7.63], [6.66, 7.89, 10.26]], "Si": [[3.87, 9.26, 0.64], [1.63, 1.17, 4.82], [4.51, 0.77, 2.32], [6.96, 2.6, 0.96], [8.04, 0.12, 8.5], [10.26, 1.38, 0.71], [10.15, 6.89, 4.24], [1.47, 5.54, 9.51], [5.54, 8.36, 3.89], [6.9, 8.71, 7.27], [0.31, 7.42, 0.55], [9.0, 5.74, 1.24], [6.34, 4.47, 4.67], [4.7, 2.57, 0.72]]}}, "density": {"method": "It's an input.", "g_per_cm3": 1.98}, "pressure": {"method": "The static pressure at that density, in r²SCAN+rVV10 by our DFT code.", "known_error": "It was within 1.5 GPa of VASP's in 19 films. It depends on the quench, and isn't a prediction of a deposited film's stress.", "gpa": -3.1}, "thermal_conductivity": {"method": "Calculated by the harmonic theory of Allen and Feldman, in r²SCAN+rVV10 without spin, by our plane-wave PAW DFT code. That relaxed the cell's atoms again at its volume, to 0.003 eV/Å, and found its force constants by perturbation theory, at 500 eV and the k-point (¼, ¼, ¼). They were interpolated to 4×4×4 wavevectors. The long-ranged forces of the Born charges are left out in this cell, where the filled and empty levels at that k-point, which may be a defect's, lie within 0.5 eV, and the levels there are smeared by 0.05 eV. A mode's diffusivity sums its couplings to the others by the heat flux, and we gave that sum's delta function a Gaussian's standard deviation of 1.9 meV, which is four spacings of the lower half of the modes. The modes have Bose–Einstein statistics, and the structure is frozen at every temperature. Anharmonicity, the long free paths of sound waves, any electrons' heat and a film's interfaces are left out.", "known_error": "It failed its check, and can read far too low. For 17 films of silicon nitride, silicon and carbon at room temperature, it gave a median 0.7 of the measured value, and 0.4 to 1.0 for eight in ten. It told them apart no better than one constant does. Hydrogenated silicon came out at a third of the measured value, and a bulk diamond-like carbon at under a tenth. Three carbon films read 0.8 to 1.5 at room temperature, and 0.4 to 0.9 at 100 K.", "cautions": ["Some of these results are doubtful; see the notes after them."], "at_300_k_w_per_m_k": 0.818, "along_x_y_and_z_at_300_k_w_per_m_k": [0.806, 0.769, 0.879], "by_temperature_w_per_m_k": {"100 K": 0.34, "150 K": 0.518, "200 K": 0.65, "250 K": 0.747, "300 K": 0.818, "400 K": 0.91, "500 K": 0.964, "600 K": 0.997}, "notes_on_the_results": {"cautions": ["In this cell, halving or doubling the Gaussian changes the value at 100 K by 22%."]}}, "run_times": ["r²SCAN+rVV10 relaxation, perturbation theory and Allen–Feldman sums in our DFT code (106 atoms): 448 s on 16 vCPUs (AMD EPYC)."]}